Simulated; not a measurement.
{"material": "amorphous SiO₂/largely crystalline HfO₂ with an oxide layer of 50% Mg and 50% Th", "family": "dipole layers between amorphous silica and largely crystalline hafnia", "design": {"dopant": "Th", "codopant": "Mg", "share": 50}, "added_cations_1e14_per_cm2": {"Mg": 3.63, "Th": 3.63}, "method": "Learned potentials made this structure. NEP89 quenched the two films, and PET-MAD relaxed them, and then, with every mass set to 25 u, melted the middle of the stack at 5000 K, held it at 3200 K for 4.5 ps, cooled it to 1400 K in 9 ps and then to 100 K, and relaxed it. r²SCAN at 500 eV (PAW, Γ point, dipole correction) then relaxed it for up to 12 steps, towards 0.12 eV/Å. Atoms tagged 0 stayed where the potentials put them, and those tagged 2 moved as one body. The undoped stacks' and crystalline oxides' values were calculated beforehand in the DFT code, with the same PAW files. A threshold shift is the vacuum step of a blank, which is the same stack with a layer of HfO₂, less this stack's.", "check_against_measurements": "This method missed its check: for six elements, differences between mean shifts were 0.32 V off, where 0.25 was allowed and predicting no change gives 0.44. That supports a large change's direction, and not its size. The other quantities are unchecked. No measured shift was compared for Th.", "limits": "There is no silicon channel, gate metal or fixed charge, and the layer was put at the interface by hand. The potentials have no explicit long-range electrostatics. PET-MAD's energies favour large dipoles more than r²SCAN's do, so it probably exaggerates differences between layers. The slab's free faces can set its gap. The melt's height is fixed by an assumed volume for each oxide, which the added thickness mostly repeats.", "note": "This is one small glass. Its step scatters from glass to glass by 0.6 to 1.2 V, depending on the layer, so only the mean of many is a prediction. A state's shares are as the DFT code divides it among the atoms, and another division would give other shares.", "zero_of_the_shifts": "The blank only adds HfO₂ to HfO₂, which should shift nothing, yet its vacuum step lies 0.26 ± 0.05 V from that of the stack with no layer, for an unknown cause. So the zero of these shifts is unsure by about that much, and those from the blank were mostly more negative than the measured ones.", "threshold_shift_of_all_cells_V": {"mean": -0.279, "standard_error": 0.066, "cells": 128, "mean_from_the_stack_with_no_layer": -0.014}, "r2SCAN": {"vacuum_step_hafnia_less_silica_eV": -1.504, "slab_gap_eV": 4.289, "highest_filled_state_shares": {"Si": 0.01, "O": 0.94, "Hf": 0.04, "Th": 0.01, "Mg": 0.0}, "lowest_empty_state_shares": {"Si": 0.0, "O": 0.4, "Hf": 0.6, "Th": 0.0, "Mg": 0.0}, "threshold_shift_V": -0.19, "largest_force_left_eV_per_angstrom": 0.101, "dopants": {"Mg": {"effective_coordination_number": 3.9, "oxygen_bond_angstrom": 1.996, "share_of_its_oxygens_on_Si": 0.56, "share_of_its_oxygens_on_Hf": 0.56}, "Th": {"effective_coordination_number": 4.75, "oxygen_bond_angstrom": 2.276, "share_of_its_oxygens_on_Si": 0.5, "share_of_its_oxygens_on_Hf": 0.44}}, "Si_O_Si_bridges": 40, "oxygens_on_one_Si": 16, "O_O_bonds": 0}, "structure_from_the_learned_potentials": {"cell_angstrom": [10.5, 10.5, 29.0], "elements": "Si O O O O O Si O O O O O Si Si O Si O O O Si O O O Si O Si Si Si O O Si Si O Si Si Si O O O Si Si O Si O O Si O O O O O Si O Si O O O O Si O Si O Si O O O O O O O O O O O O O O O Hf Hf O O O O O Hf Hf Hf Hf O O O O O O O Hf O Hf Hf O Hf O Hf Hf O O O O O Hf O O O O O O Hf O O O Hf O O Hf Hf O Hf O O Hf O Hf Hf O Hf O O O O O O Hf Hf O Th Mg O Th O O O Th O Mg O Th Mg O O O Mg O O", "tags": "11011111001111111000010010000111011000100000100000101010101000101110011111122212122121211121221121222221222111211212211212111112221221221112221111111111111111111111", "positions_angstrom": [[0.591, 1.037, 11.449], [8.596, 8.09, 13.742], [5.498, 1.942, 7.803], [9.458, 4.173, 11.127], [0.943, 4.691, 12.841], [5.454, 8.586, 11.916], [2.514, 6.84, 9.464], [10.473, 10.115, 11.764], [8.62, 5.064, 6.703], [3.021, 6.167, 8.009], [3.513, 2.95, 12.162], [0.299, 2.213, 12.53], [5.071, 7.833, 10.516], [10.182, 3.708, 12.474], [3.626, 0.208, 18.225], [9.308, 2.399, 14.9], [6.828, 4.107, 11.006], [2.45, 4.68, 5.8], [6.457, 4.384, 8.032], [3.416, 8.642, 6.264], [3.221, 0.674, 7.443], [8.254, 5.743, 9.281], [1.993, 8.897, 7.06], [6.089, 3.212, 6.981], [6.185, 6.894, 18.144], [8.752, 9.887, 7.325], [2.376, 6.126, 6.494], [6.188, 8.374, 7.815], [5.011, 3.895, 5.977], [4.006, 1.638, 9.906], [1.647, 6.125, 12.26], [7.366, 0.94, 13.265], [9.232, 0.253, 6.026], [8.097, 5.045, 10.766], [6.343, 6.884, 16.454], [0.744, 7.982, 7.587], [3.233, 3.182, 7.796], [9.786, 8.64, 7.498], [1.068, 7.566, 9.127], [7.53, 5.58, 7.819], [8.826, 3.444, 6.604], [0.48, 1.343, 7.643], [0.002, 1.269, 6.084], [3.533, 9.895, 5.234], [2.264, 5.83, 10.724], [3.462, 3.5, 6.196], [7.404, 2.807, 6.133], [4.726, 8.61, 7.197], [8.807, 0.345, 8.644], [3.287, 2.171, 5.29], [4.0, 9.294, 14.072], [3.953, 1.818, 8.345], [2.168, 0.765, 11.436], [2.821, 0.724, 5.837], [3.552, 8.015, 9.933], [9.991, 2.781, 5.676], [9.166, 3.665, 13.77], [9.069, 2.975, 8.146], [5.062, 9.726, 12.983], [6.768, 6.92, 7.397], [9.789, 1.638, 8.703], [0.836, 6.633, 6.656], [3.578, 1.518, 11.462], [7.237, 9.408, 7.151], [5.233, 6.279, 10.754], [0.004, 1.73, 10.113], [5.028, 6.993, 15.627], [3.229, 7.18, 5.583], [1.272, 0.677, 5.322], [8.175, 6.315, 11.801], [6.638, 2.341, 13.579], [6.128, 8.48, 9.433], [2.905, 6.281, 13.28], [0.964, 5.568, 19.442], [8.903, 1.887, 20.005], [10.069, 5.362, 23.717], [2.012, 5.367, 23.756], [7.58, 3.619, 21.948], [2.31, 1.878, 18.389], [0.864, 0.112, 23.337], [8.594, 0.14, 18.064], [10.106, 3.611, 21.76], [2.013, 8.861, 23.756], [8.936, 5.335, 20.148], [4.813, 5.373, 23.698], [10.141, 0.192, 19.539], [3.444, 8.866, 22.222], [10.318, 3.645, 19.595], [2.53, 5.192, 18.17], [3.638, 8.923, 20.053], [4.815, 1.873, 23.7], [0.808, 8.655, 19.419], [10.106, 7.113, 21.76], [4.855, 7.118, 21.74], [1.236, 3.55, 17.983], [6.594, 3.969, 18.59], [8.697, 5.369, 22.244], [2.301, 5.42, 16.218], [8.696, 1.869, 22.244], [0.864, 7.114, 23.339], [7.582, 7.121, 21.949], [6.105, 0.121, 23.332], [4.814, 8.87, 23.696], [2.376, 9.071, 18.238], [0.865, 3.613, 23.339], [2.326, 0.113, 21.938], [4.854, 3.616, 21.744], [3.749, 3.558, 18.133], [8.87, 7.167, 18.165], [4.041, 5.335, 20.017], [6.106, 3.62, 23.331], [7.192, 5.488, 16.21], [6.215, 8.787, 19.943], [7.254, 5.371, 23.761], [3.683, 1.839, 20.093], [2.328, 3.616, 21.942], [10.069, 8.869, 23.716], [7.588, 8.817, 18.395], [5.939, 9.966, 17.76], [2.015, 1.862, 23.756], [4.666, 0.578, 12.2], [6.106, 7.121, 23.329], [6.228, 1.672, 19.537], [2.861, 8.967, 16.34], [4.794, 7.243, 19.621], [6.362, 3.6, 15.241], [0.91, 1.886, 19.9], [3.445, 1.866, 22.224], [7.256, 1.872, 23.766], [7.578, 0.122, 21.95], [5.042, 3.429, 19.644], [7.254, 8.872, 23.762], [3.444, 5.368, 22.224], [5.109, 0.028, 19.625], [2.325, 7.116, 21.937], [8.696, 8.872, 22.243], [8.894, 8.939, 20.103], [9.059, 3.636, 18.113], [5.95, 2.005, 16.599], [4.853, 0.119, 21.743], [10.074, 1.863, 23.713], [10.104, 0.109, 21.757], [10.104, 7.076, 19.696], [7.648, 2.189, 18.082], [6.346, 10.239, 14.011], [9.122, 8.475, 11.684], [7.951, 5.334, 18.203], [2.884, 1.756, 16.256], [5.045, 4.651, 12.238], [6.503, 5.062, 13.767], [0.492, 7.232, 12.155], [7.311, 8.231, 16.307], [4.509, 0.196, 16.063], [8.191, 2.787, 15.986], [8.007, 6.203, 13.785], [8.688, 0.897, 14.348], [2.256, 3.562, 15.026], [3.345, 7.521, 14.935], [3.231, 7.139, 18.319], [0.324, 2.384, 15.331], [7.794, 0.166, 11.956], [8.014, 9.407, 14.978], [1.067, 0.228, 18.046], [4.432, 3.712, 14.715]]}, "structure_after_r2SCAN": {"cell_angstrom": [10.5, 10.5, 29.0], "elements": "Si O O O O O Si O O O O O Si Si O Si O O O Si O O O Si O Si Si Si O O Si Si O Si Si Si O O O Si Si O Si O O Si O O O O O Si O Si O O O O Si O Si O Si O O O O O O O O O O O O O O O Hf Hf O O O O O Hf Hf Hf Hf O O O O O O O Hf O Hf Hf O Hf O Hf Hf O O O O O Hf O O O O O O Hf O O O Hf O O Hf Hf O Hf O O Hf O Hf Hf O Hf O O O O O O Hf Hf O Th Mg O Th O O O Th O Mg O Th Mg O O O Mg O O", "tags": "11011111001111111000010010000111011000100000100000101010101000101110011111122212122121211121221121222221222111211212211212111112221221221112221111111111111111111111", "positions_angstrom": [[0.561, 1.108, 11.507], [8.509, 8.186, 13.737], [5.498, 1.942, 7.803], [9.461, 4.245, 11.054], [0.833, 4.862, 12.849], [5.392, 8.645, 11.897], [2.511, 6.867, 9.449], [10.406, 10.263, 12.014], [8.62, 5.064, 6.703], [3.021, 6.167, 8.009], [3.393, 2.997, 12.104], [0.402, 2.384, 12.505], [5.046, 7.877, 10.495], [10.142, 3.814, 12.429], [3.353, 0.318, 18.119], [9.168, 2.51, 14.847], [6.82, 4.182, 10.998], [2.45, 4.68, 5.8], [6.457, 4.384, 8.032], [3.416, 8.642, 6.264], [3.221, 0.674, 7.443], [8.247, 5.791, 9.264], [1.993, 8.897, 7.06], [6.089, 3.212, 6.981], [5.912, 7.013, 18.08], [8.752, 9.887, 7.325], [2.376, 6.126, 6.494], [6.188, 8.374, 7.815], [5.011, 3.895, 5.977], [4.02, 1.659, 9.902], [1.587, 6.247, 12.223], [7.254, 1.03, 13.217], [9.232, 0.253, 6.026], [8.086, 5.122, 10.756], [6.115, 6.97, 16.397], [0.744, 7.982, 7.587], [3.233, 3.182, 7.796], [9.786, 8.64, 7.498], [1.065, 7.582, 9.122], [7.53, 5.58, 7.819], [8.826, 3.444, 6.604], [0.48, 1.343, 7.643], [0.002, 1.269, 6.084], [3.533, 9.895, 5.234], [2.239, 5.873, 10.718], [3.462, 3.5, 6.196], [7.404, 2.807, 6.133], [4.726, 8.61, 7.197], [8.807, 0.345, 8.644], [3.287, 2.171, 5.29], [3.905, 9.36, 14.025], [3.953, 1.818, 8.345], [2.122, 0.77, 11.366], [2.821, 0.724, 5.837], [3.531, 8.064, 9.903], [9.991, 2.781, 5.676], [9.064, 3.718, 13.662], [9.069, 2.975, 8.146], [4.993, 9.784, 12.958], [6.768, 6.92, 7.397], [9.789, 1.638, 8.703], [0.836, 6.633, 6.656], [3.512, 1.558, 11.431], [7.237, 9.408, 7.151], [5.21, 6.326, 10.72], [-0.063, 1.711, 10.144], [4.802, 7.016, 15.567], [3.229, 7.18, 5.583], [1.272, 0.677, 5.322], [8.17, 6.393, 11.784], [6.509, 2.428, 13.509], [6.124, 8.511, 9.43], [2.833, 6.39, 13.242], [0.676, 5.702, 19.343], [8.61, 1.986, 19.924], [9.77, 5.474, 23.625], [1.713, 5.48, 23.664], [7.281, 3.732, 21.856], [2.026, 1.983, 18.274], [0.565, 0.224, 23.245], [8.324, 0.237, 17.969], [9.807, 3.724, 21.667], [1.714, 8.973, 23.664], [8.648, 5.456, 20.064], [4.514, 5.486, 23.606], [9.864, 0.294, 19.43], [3.145, 8.978, 22.13], [10.055, 3.765, 19.514], [2.263, 5.308, 18.081], [3.334, 9.044, 19.96], [4.516, 1.985, 23.608], [0.51, 8.784, 19.292], [9.807, 7.226, 21.668], [4.556, 7.23, 21.647], [0.979, 3.674, 17.938], [6.326, 4.08, 18.534], [8.398, 5.482, 22.152], [2.06, 5.522, 16.135], [8.397, 1.982, 22.152], [0.565, 7.226, 23.246], [7.283, 7.234, 21.856], [5.806, 0.234, 23.239], [4.515, 8.983, 23.604], [2.101, 9.192, 18.115], [0.566, 3.725, 23.246], [2.027, 0.226, 21.846], [4.555, 3.729, 21.651], [3.489, 3.675, 18.01], [8.591, 7.28, 18.085], [3.744, 5.445, 19.92], [5.807, 3.733, 23.239], [6.979, 5.581, 16.192], [5.917, 8.9, 19.882], [6.955, 5.483, 23.669], [3.38, 1.956, 19.994], [2.029, 3.729, 21.849], [9.77, 8.982, 23.624], [7.294, 8.921, 18.335], [5.66, 10.066, 17.696], [1.716, 1.975, 23.664], [4.6, 0.644, 12.195], [5.807, 7.233, 23.236], [5.924, 1.778, 19.44], [2.621, 9.073, 16.236], [4.495, 7.36, 19.53], [6.214, 3.714, 15.191], [0.618, 1.974, 19.794], [3.146, 1.978, 22.132], [6.957, 1.985, 23.674], [7.279, 0.235, 21.858], [4.749, 3.539, 19.542], [6.954, 8.985, 23.67], [3.145, 5.481, 22.132], [4.81, 0.139, 19.547], [2.026, 7.229, 21.845], [8.397, 8.984, 22.15], [8.599, 9.05, 20.02], [8.799, 3.743, 18.051], [5.773, 2.106, 16.535], [4.554, 0.232, 21.651], [9.774, 1.975, 23.62], [9.805, 0.222, 21.665], [9.827, 7.197, 19.607], [7.385, 2.293, 18.018], [6.255, 10.324, 13.981], [9.074, 8.615, 11.703], [7.693, 5.437, 18.162], [2.694, 1.859, 16.146], [4.987, 4.668, 12.182], [6.427, 5.145, 13.72], [0.472, 7.38, 12.082], [7.051, 8.333, 16.237], [4.311, 0.308, 15.986], [8.027, 2.9, 15.905], [7.913, 6.313, 13.747], [8.571, 1.007, 14.297], [2.118, 3.671, 14.929], [3.159, 7.628, 14.862], [2.95, 7.259, 18.233], [0.173, 2.512, 15.31], [7.689, 0.231, 11.923], [7.903, 9.5, 14.969], [0.788, 0.344, 17.923], [4.306, 3.785, 14.6]]}, "run_times": ["melt and quench of 2 cells with the learned potential PET-MAD, 64 runs (164 atoms): 2,047 to 6,307 s each on 4 vCPUs (AMD EPYC, Intel Xeon).", "r²SCAN relaxation, 128 runs (164 atoms): 174 to 1,179 s each on 16 vCPUs (AMD EPYC, Intel Xeon).", "HSE06 single point, 4 runs (164 atoms): 700 to 747 s each on 16 vCPUs (AMD EPYC)."]}